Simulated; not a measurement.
{"formula": "Sc3AsTe2", "space_group": "C2/m", "property": "band gap", "method": {"name": "HSE06, without phonons or spin–orbit coupling", "program": "dft", "known_error": "In our tests HSE06 closed several narrow gaps, of up to 0.3 eV, and an optical one of 0.75 eV. A zero can also be false where the real crystal has a lower symmetry."}, "notes": ["The calculation keeps the crystal's symmetry, so it could miss a gap that needs orbitals or charges to order, or atoms to pair."], "structure": {"cell": {"a": 7.028, "b": 12.148, "c": 7.101, "beta": 109.28}, "sites": [["Sc", "4i", 0.286, 0, 0.7832], ["Sc", "8j", 0.2463, 0.3213, 0.7783], ["As", "4g", 0, 0.332, 0], ["Te", "2a", 0, 0, 0], ["Te", "2d", 0, 0.5, 0.5], ["Te", "4h", 0, 0.1599, 0.5]], "relaxed_in": "r²SCAN", "starting_structure": "a calculated one from the Alexandria database"}, "values": {"band_gap_eV": 0.0, "band_gap_with_spin_orbit_eV": null}, "ground_state": {"method": "r²SCAN", "program": "dft", "energy_above_hull_meV_per_atom": 41, "band_gap_eV": 0.0, "band_gap_with_spin_orbit_eV": 0.0, "magnetic_order": "none"}, "notes_on_the_results": {"notes": ["HSE06 with spin–orbit coupling wasn't run, since so plain a metal would have no gap with it either."]}, "run_times": {"this_property": ["HSE06 single point with band energies (12 atoms, 63 k-points, bands at 13 k-points): 7.3 min on 16 vCPUs (AMD EPYC)."]}}